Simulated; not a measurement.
{"formula": "In2S3", "space_group": "C2/m", "property": "effective masses", "method": {"name": "r²SCAN without spin–orbit coupling or phonons, as the bare bands' conductivity masses, averaged over each edge's carriers at 300 K", "program": "The DFT code and BoltzTraP2 26.3.1", "known_error": "In our tests against HSE06 with spin–orbit coupling, r²SCAN's mean masses were 8% off for the electrons of 12 semiconductors and 13% off for the holes of nine, which were mostly too light."}, "notes": ["A carrier's mass is the harmonic mean over directions.", "The distance to the next band is the least at one k-point, among the states within 0.1 eV of the edge.", "Coordinates of k are in the reciprocal axes of the conventional cell."], "values": {"electron_mass_mₑ": 0.14, "electron_masses_by_direction_mₑ": {"at 20° from c": 0.12, "at 20° from the normal to the bc plane": 0.15, "along b": 0.16}, "electron_density_of_states_mass_mₑ": 0.14, "effective_density_of_conduction_states_at_300_K_per_cm3": 1.3e+18, "conduction_bottom_at": "Γ", "distance_to_the_next_conduction_band_eV": 1.46, "hole_mass_mₑ": 1.2, "hole_masses_by_direction_mₑ": {"along c": 0.45, "normal to the bc plane": 7.4, "along b": 20}, "hole_density_of_states_mass_mₑ": 4.9, "effective_density_of_valence_states_at_300_K_per_cm3": 2.7e+20, "valence_top_at": "near k = (0, 0.2, 0)", "distance_to_the_next_valence_band_eV": 0.45}, "structure": {"cell": {"a": 16.496, "b": 3.947, "c": 7.531, "beta": 102.71}, "sites": [["In", "4i", 0.0883, 0, 0.3036], ["In", "4i", 0.3369, 0, 0.1858], ["S", "4i", 0.1713, 0, 0.0598], ["S", "4i", 0.1825, 0, 0.6063], ["S", "4i", 0.4989, 0, 0.2462]], "relaxed_in": "r²SCAN", "starting_structure": "a calculated one from the Open Quantum Materials Database"}, "ground_state": {"method": "r²SCAN", "program": "dft", "energy_above_hull_meV_per_atom": 30, "magnetic_order": "none"}, "notes_on_the_results": {"notes": ["The remaining notes are on the crystal's structure and ground state.", "The crystal lies 30 meV per atom above another structure of this formula, a measured one (COD 4000813) in space group I4_1/amd.", "At its size, the gap in r²SCAN is typically 20 to 40% too narrow, by our tests, and can be under half the real one."]}, "run_times": {"this_property": ["r²SCAN single point with band energies, 5 runs (10 atoms, 96 k-points): from 7 s (bands at 69 k-points) to 59 s (bands at 320 k-points) on 16 vCPUs (AMD EPYC), summing to 1.8 min.", "BoltzTraP2, band interpolation and Boltzmann transport (10 atoms, 2 bands, 592 irreducible k-points): 6 s on 4 vCPUs (AMD EPYC).", "Together these used 29 vCPU-minutes."]}}